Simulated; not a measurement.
{"formula": "TiOs", "space_group": "Pm-3m", "property": "relaxed structure and ground state", "method": {"name": "BEEF-vdW", "program": "VASP 6.6.1", "in_general": "The crystal is relaxed with density functional theory in VASP, a plane-wave PAW code, using BEEF-vdW, a nonlocal van der Waals functional that was trained on molecules, solids and surfaces, with spin. DFT starts from a learned potential's guess (PET-MAD or PET-OMat) where that lies near the starting structure, and from the starting structure too where the guess goes far. A few collinear magnetic orders are tried wherever a moment survives, and the relaxation keeps the starting symmetry unless such an order lowers it. All this is at 0 K, for perfectly ordered crystals, without zero-point energy, spin–orbit coupling or a Hubbard U. VASP gives the energies, forces and stresses, and our own optimiser moves the atoms and the cell, with the stress corrected for the finite cutoff."}, "structure": {"cell": {"a": 3.097}, "sites": [["Ti", "1a", 0, 0, 0], ["Os", "1b", 0.5, 0.5, 0.5]], "relaxed_in": "BEEF-vdW", "starting_structure": "a measured one from the Crystallography Open Database", "before_relaxation": {"space_group": "Pm-3m", "cell": {"a": 3.08}, "sites": [["Ti", "1a", 0, 0, 0], ["Os", "1b", 0.5, 0.5, 0.5]]}}, "values": {"volume_Å3_per_atom": 14.86, "density_g_per_cm3": 13.3, "formation_energy_eV_per_atom": -0.709, "band_gap_eV": 0.0, "magnetic_order": "none"}, "measured": ["Measured at an unlisted temperature: a = 3.080 Å (Russian Metallurgy, page 147, 1971; COD 1537945). The relaxed volume is 1.7% larger."], "notes_on_the_results": {"notes": ["Relaxed TiOs: space group Pm-3m, 2 atoms in the primitive cell, 14.86 Å³ per atom, 13.30 g/cm³", "Neighbours: Ti has 8 Os at 2.68 Å and 6 Ti at 3.10 Å. Os has 8 Ti at 2.68 Å and 6 Os at 3.10 Å.", "Formation energy: −0.709 eV per atom, from hcp Ti (space group P6_3/mmc) and hcp Os (space group P6_3/mmc).", "Magnetism: no moments. No lower state came from starting with parallel spins.", "Band gap (BEEF-vdW): none, so it is a metal. Its electrons could fill whole bands, but these overlap the next by at least 1.39 eV. The density of states at the Fermi level, averaged over about 0.1 eV, is 0.20 per eV per atom."]}, "run_times": {"this_calculation": ["VASP, BEEF-vdW single point, 3 runs (2 atoms, light settings): from 12 s (1,372 k-points) to 21 s (1,372 k-points, spin-polarised) on 16 vCPUs, summing to 47 s.", "The learned potential PET-OMat, finite-difference Hessian to precondition DFT's relaxation, 2 runs (2 atoms): 9 to 10 s each on 4 vCPUs (Intel Xeon).", "VASP, BEEF-vdW relaxation, 2 runs (2 atoms, 3 steps): 49 s (3,456 k-points) and 50 s (1,458 k-points) on 16 vCPUs.", "VASP, BEEF-vdW single point with band energies (2 atoms, 1,458 k-points, bands at 140 k-points): 30 s on 16 vCPUs (Intel Xeon).", "Together these used 48 vCPU-minutes."]}}